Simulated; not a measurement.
{"formula": "AgCu2NbSe4", "space_group": "P-42m", "property": "phonon spectrum", "method": {"name": "harmonic phonons by finite displacements in r²SCAN+rVV10", "program": "The DFT code for the forces and phonopy 4.13 for the interpolation, with our own scripts for the force constants and sums", "known_error": "In our tests of r²SCAN on insulators without moments, the highest optical frequency at Γ, without any longitudinal shift, was typically 1.3% from the measured one (91 crystals) and the entropy at 298 K 1.2% (62), with nine in ten within about 6 and 4%, but one soft polar mode was 30% too low."}, "notes": ["The force constants are from frozen waves at 6 distinct wavevectors, on a superlattice that is at least 11 Å across.", "The LO–TO splitting is from Born charges and ε∞ found by perturbation theory with r²SCAN.", "The optical frequencies at Γ are without the shift of the longitudinal modes.", "The sums over the modes are given whether or not the crystal survives to each temperature, and leave out anharmonicity and thermal expansion.", "An instability between the calculated wavevectors could be missed, as could a weak one to a uniform strain.", "The Debye temperature is that of a Debye spectrum with the same mean frequency, and can lie far from the usual one, which rests on the sound waves.", "The dispersion's lines are in the reciprocal axes of the conventional cell, and run from Γ up to the wave that doubles the primitive cell. A point with * is interpolated, which is least sure for the lowest branches, and can make a real mode imaginary. At ζ = 0 the longitudinal modes have their shift for that direction.", "The remaining notes are on the crystal's structure and ground state.", "r²SCAN+rVV10 puts Cu's and Ag's filled d levels too high, so such a compound's gap is typically 0.6 to 1.1 eV too narrow, and can close."], "structure": {"cell": {"a": 5.649, "c": 6.034}, "sites": [["Ag", "1a", 0, 0, 0], ["Cu", "2f", 0.5, 0, 0.5], ["Nb", "1c", 0, 0, 0.5], ["Se", "4n", 0.2566, 0.2566, 0.274]], "relaxed_in": "r²SCAN+rVV10", "starting_structure": "a calculated one, made by putting other elements into a structure from the Materials Project or the Crystallography Open Database and relaxing it with the learned potential PET-OMat"}, "values": {"has_imaginary_modes": false, "highest_frequency_cm-1": 313, "optical_frequencies_at_gamma_cm-1": [54, 54, 73, 117, 126, 126, 140, 141, 141, 174, 174, 174, 176, 185, 186, 197, 197, 235, 300, 308, 308], "highest_longitudinal_frequency_at_gamma_cm-1": 313, "frequencies_at_zone_boundary_cm-1": {"R": [24, 52, 56, 64, 76, 78, 97, 119, 134, 139, 144, 145, 170, 174, 174, 178, 188, 193, 193, 194, 240, 303, 308, 311], "Z": [25, 25, 52, 52, 68, 77, 106, 127, 127, 142, 142, 143, 173, 173, 173, 179, 180, 188, 196, 196, 237, 303, 308, 308], "A": [30, 30, 38, 79, 79, 84, 93, 110, 133, 133, 152, 154, 175, 175, 180, 185, 185, 186, 195, 199, 244, 307, 312, 312], "X": [32, 34, 55, 57, 67, 77, 115, 116, 129, 138, 142, 143, 168, 169, 176, 184, 190, 192, 193, 194, 240, 299, 308, 308], "M": [37, 48, 48, 57, 79, 79, 112, 115, 129, 129, 139, 152, 174, 174, 181, 185, 186, 186, 193, 199, 244, 302, 309, 309]}, "dispersion_cm-1": {"(ζ, 0, 0)": {"ζ = 0": [0, 0, 0, 54, 54, 73, 117, 126, 126, 140, 141, 142, 174, 174, 174, 176, 185, 186, 197, 197, 235, 300, 308, 313], "ζ = 1/8*": [10, 14, 27, 55, 56, 72, 117, 124, 127, 139, 141, 143, 171, 173, 174, 179, 185, 187, 196, 197, 236, 300, 308, 312], "ζ = 1/4*": [19, 25, 48, 55, 60, 70, 116, 121, 128, 139, 140, 144, 169, 172, 175, 184, 185, 188, 196, 196, 237, 300, 308, 311], "ζ = 3/8*": [27, 33, 55, 56, 68, 71, 115, 117, 129, 138, 141, 144, 168, 170, 176, 184, 188, 190, 194, 195, 239, 299, 308, 309], "ζ = 1/2": [32, 34, 55, 57, 67, 77, 115, 116, 129, 138, 142, 143, 168, 169, 176, 184, 190, 192, 193, 194, 240, 299, 308, 308]}, "(ζ, ζ, 0)": {"ζ = 0": [0, 0, 0, 54, 54, 73, 117, 126, 126, 140, 141, 142, 174, 174, 174, 176, 185, 186, 197, 197, 235, 300, 308, 313], "ζ = 1/8*": [15, 23, 34, 54, 58, 71, 116, 125, 125, 140, 140, 144, 170, 173, 175, 180, 185, 187, 196, 197, 236, 300, 308, 311], "ζ = 1/4*": [30, 40, 52, 53, 68, 69, 115, 120, 125, 135, 143, 146, 170, 172, 177, 184, 185, 190, 193, 197, 239, 300, 308, 310], "ζ = 3/8*": [42, 42, 48, 56, 74, 77, 115, 115, 127, 131, 142, 150, 172, 173, 180, 185, 186, 189, 193, 199, 242, 302, 309, 309], "ζ = 1/2": [37, 48, 48, 57, 79, 79, 112, 115, 129, 129, 139, 152, 174, 174, 181, 185, 186, 186, 193, 199, 244, 302, 309, 309]}, "(0, 0, ζ)": {"ζ = 0": [0, 0, 0, 54, 54, 73, 118, 126, 126, 140, 141, 141, 174, 174, 174, 176, 185, 186, 197, 197, 235, 304, 308, 308], "ζ = 1/8*": [9, 9, 24, 54, 54, 74, 117, 126, 126, 140, 141, 141, 174, 174, 174, 175, 185, 186, 197, 197, 236, 304, 308, 308], "ζ = 1/4*": [18, 18, 45, 53, 53, 75, 114, 127, 127, 141, 141, 141, 173, 173, 174, 176, 183, 187, 196, 196, 236, 304, 308, 308], "ζ = 3/8*": [23, 23, 52, 52, 61, 76, 109, 127, 127, 142, 142, 142, 173, 173, 174, 178, 182, 188, 196, 196, 236, 303, 308, 308], "ζ = 1/2": [25, 25, 52, 52, 68, 77, 106, 127, 127, 142, 142, 143, 173, 173, 173, 179, 180, 188, 196, 196, 237, 303, 308, 308]}}, "density_of_states": {"bin_width_cm-1": 20, "percent_of_modes": [0, 6, 10, 9, 1, 6, 10, 9, 13, 20, 0, 2, 2, 0, 0, 12]}, "mean_frequency_cm-1": 156, "mean_frequency_by_element_cm-1": {"Ag": 90, "Cu": 142, "Nb": 226, "Se": 161}, "debye_temperature_of_the_mean_frequency_K": 299, "widest_gap_cm-1": 55, "branch_groups": [{"branches": 6, "range_cm-1": [0, 84], "kinetic_energy_percent": {"Se": 41, "Cu": 27, "Ag": 25}}, {"branches": 6, "range_cm-1": [93, 154], "kinetic_energy_percent": {"Se": 42, "Cu": 26, "Ag": 19, "Nb": 13}}, {"branches": 8, "range_cm-1": [168, 199], "kinetic_energy_percent": {"Se": 62, "Cu": 33}}, {"branches": 1, "range_cm-1": [235, 244], "kinetic_energy_percent": {"Se": 91}}, {"branches": 3, "range_cm-1": [299, 313], "kinetic_energy_percent": {"Nb": 58, "Se": 38}}], "zero_point_energy_meV_per_atom": 28.9, "vibrational_free_energy_meV_per_atom": {"50 K": 28, "100 K": 23, "200 K": 1, "298 K": -33, "600 K": -178, "1000 K": -429}, "vibrational_entropy_J_per_K_mol_atoms": {"50 K": 5.5, "100 K": 14.2, "200 K": 27.8, "298 K": 37.0, "600 K": 53.9, "1000 K": 66.5}, "isochoric_heat_capacity_J_per_K_mol_atoms": {"50 K": 8.5, "100 K": 16.6, "200 K": 22.1, "298 K": 23.6, "600 K": 24.6, "1000 K": 24.8}, "isochoric_specific_heat_at_298_K_J_per_g_K": 0.293, "mean_on_site_force_constant_N_per_m": {"Ag": 68, "Cu": 89, "Nb": 333, "Se": 146}, "rms_displacement_along_one_axis_at_298_K_Å": {"Ag": 0.149, "Cu": 0.126, "Nb": 0.088, "Se": 0.112}, "rms_displacement_along_one_axis_at_0_K_Å": {"Ag": 0.049, "Cu": 0.05, "Nb": 0.035, "Se": 0.043}, "rms_displacement_by_axis_at_298_K_Å": {"Ag": {"c": 0.101, "perpendicular to c": 0.168}, "Cu": {"c": 0.145, "perpendicular to c": 0.116}, "Nb": {"c": 0.093, "perpendicular to c": 0.086}, "Se": {"c": 0.117, "perpendicular to c": 0.11}}}, "ground_state": {"method": "r²SCAN+rVV10", "program": "dft", "energy_above_hull_meV_per_atom": 0, "magnetic_order": "none"}, "notes_on_the_results": {"notes": ["The zone's boundary is listed only where a wave doubles the cell. The softest mode there has 50% of its kinetic energy on Ag, 37% on Se and 13% on Cu. Ag moves furthest."]}, "run_times": {"this_property": ["r²SCAN+rVV10 single point, 11 runs (8 atoms, 128 k-points): 16 to 29 s each on 4 vCPUs (AMD EPYC), summing to 4.7 min.", "r²SCAN+rVV10 single point, 27 runs (16 atoms): from 17 s to 24 s (both of those: 64 k-points) on 16 vCPUs (AMD EPYC), summing to 8.8 min.", "r²SCAN DFPT permittivity and Born charges with their ground state (8 atoms, 5×5×5 k-mesh, further k-points of its own for the field's response): 19 s on 16 vCPUs (AMD EPYC).", "phonopy, phonon spectrum and thermal properties from given force constants (8 atoms): 2 s on 4 vCPUs (Intel Xeon).", "phonopy, phonon density of states from given force constants (8 atoms): 1 s on 4 vCPUs (Intel Xeon).", "phonopy, phonon dispersion from given force constants (8 atoms): 1 s on 4 vCPUs (Intel Xeon).", "Together these used 2.8 vCPU-hours."]}}